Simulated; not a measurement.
{"formula": "Cu2InAlS4", "space_group": "I-4", "property": "Pockels effect", "method": {"name": "r²SCAN perturbation theory for χ⁽²⁾, the Raman tensors, the Born charges and the vibrations at Γ, in a clamped cell at 0 K and at low optical frequency", "program": "The DFT code, with our own scripts for combining those by Veithen, Gonze and Ghosez's formula", "known_error": "In our tests on three crystals whose gaps in r²SCAN are under 1.5 eV, CdSe's r was 0.9 times the measured one, GaAs's 1.4 times, and CuCl's had the wrong sign."}, "notes": ["r is in Voigt's notation, with x, y and z along a, b and c. Symmetry gives the entries that aren't listed, and all change sign in the inverted crystal.", "Each largest value is over all polarisations of the light and directions of the field. The field's sense, which isn't given, is the one that makes r positive, and its parts' signs follow that.", "A field E changes the refractive index n by −n³rE/2.", "Copper's filled 3d levels lie too high in r²SCAN, which often makes the gap far too narrow, so the electrons' response may be several times too large.", "The remaining notes are on the crystal's structure and ground state.", "r²SCAN puts Cu's and Ag's filled d levels too high, so such a compound's gap is typically 0.6 to 1.1 eV too narrow, and can close."], "structure": {"cell": {"a": 5.406, "c": 10.805}, "sites": [["Cu", "2a", 0, 0, 0], ["Cu", "2c", 0, 0.5, 0.25], ["In", "2b", 0, 0, 0.5], ["Al", "2d", 0, 0.5, 0.75], ["S", "8g", 0.2319, 0.2399, 0.8674]], "relaxed_in": "r²SCAN", "starting_structure": "a calculated one from the Materials Project"}, "values": {"largest_r_pm_per_V": 1.8, "largest_n3r_pm_per_V": 32.7, "largest_n3r_over_the_permittivity_along_the_field_pm_per_V": 3.51, "of_the_largest_r": {"light_polarised": "at θ = 53° from z and φ = 21° from x", "field": "at θ = 58° from z and φ = 20° from x", "electrons_part_pm_per_V": 0.99, "ions_part_pm_per_V": 0.81, "clamped_permittivity_along_the_field": 9.32, "vibrations_that_give_most": [{"frequency_cm-1": 170, "part_pm_per_V": 0.31, "kinetic_energy": "37% on Cu, 36% on S and 19% on Al"}, {"frequency_cm-1": 256, "part_pm_per_V": 0.24, "kinetic_energy": "78% on S, 11% on Cu and 11% on Al"}, {"frequency_cm-1": 260, "part_pm_per_V": 0.22, "kinetic_energy": "83% on S and 13% on Cu"}]}, "r_pm_per_V": {"r51": 1.21, "r13": 1.13, "r41": 1.03, "r63": 0.98}, "electrons_parts_pm_per_V": {"r51": 1.29, "r13": 1.28, "r41": -0.19, "r63": -0.18}, "ions_parts_pm_per_V": {"r51": -0.08, "r13": -0.15, "r41": 1.22, "r63": 1.16}, "refractive_indices_for_light_polarised": {"across c": 2.634, "along c": 2.621}}, "ground_state": {"method": "r²SCAN", "program": "dft", "energy_above_hull_meV_per_atom": 5, "magnetic_order": "none"}, "notes_on_the_results": {"notes": ["The electrons' response keeps r²SCAN's own gap, which is about 1.2 eV on its k-mesh, though a mesh can miss the band edges. The cell is clamped, as above its acoustic resonances, so the part that a piezoelectric strain adds is left out.", "The product n³r is largest for about the same light and field as r.", "The ratio of n³r to the clamped permittivity along the field is largest for about the same light and field as r."]}, "run_times": {"this_property": ["r²SCAN DFPT Raman tensors and χ⁽²⁾ with their ground state (8 atoms, 5×5×5 k-mesh, 8×8×8 k-mesh for the density and further k-points of its own for the field's response): 2.4 min on 16 vCPUs (AMD EPYC).", "r²SCAN DFPT Γ-point phonons, permittivity and Born charges with their ground state (8 atoms, 128 k-points, further k-points of its own for the field's response): 32 s on 16 vCPUs (AMD EPYC 9R45).", "Together these used 47 vCPU-minutes."]}}